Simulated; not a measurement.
{"formula": "Cd(OH)Cl", "space_group": "P6_3mc", "property": "electric field gradients and quadrupole couplings", "method": {"name": "r²SCAN+rVV10", "program": "dft", "known_error": "In our tests on 74 crystals, 83 quadrupole couplings of various elements lay typically 10% from the measured ones, and within 25% four times in five, though small ones can be far off."}, "notes": ["The gradients are for atoms at rest. Vzz is the tensor's principal value of largest size. A coupling is the size of eQVzz/h, for the isotope's tabulated quadrupole moment Q (Stone, IAEA, INDC(NDS)-0833, 2021).", "Our tests had no ²H. Where water or a CH₃, NH₃ or NH₄ group turns, a measured coupling is an average, and can be far smaller.", "The remaining notes are on the crystal's structure and ground state.", "The gap in r²SCAN+rVV10 is typically 20 to 30% too narrow, by our tests."], "values": {"sites": {"Cd": {"Vzz_1e21_V_per_m2": 8.34, "asymmetry": 0.0}, "O": {"Vzz_1e21_V_per_m2": 9.29, "asymmetry": 0.0, "isotope": "17O", "quadrupole_coupling_size_MHz": 5.75, "highest_NQR_line_MHz": 1.72}, "H": {"Vzz_1e21_V_per_m2": 4.15, "asymmetry": 0.0, "isotope": "2H", "quadrupole_coupling_size_MHz": 0.287, "highest_NQR_line_MHz": 0.215}, "Cl": {"Vzz_1e21_V_per_m2": 2.11, "asymmetry": 0.0, "Vzz_axis": "along c", "isotope": "35Cl", "quadrupole_coupling_size_MHz": 4.17, "highest_NQR_line_MHz": 2.09}}}, "structure": {"cell": {"a": 3.674, "c": 10.079}, "sites": [["Cd", "2b", "1/3", "2/3", 0], ["O", "2a", 0, 0, 0.0773], ["H", "2a", 0, 0, 0.1735], ["Cl", "2b", "1/3", "2/3", 0.3311]], "relaxed_in": "r²SCAN+rVV10", "starting_structure": "a measured one from the Crystallography Open Database"}, "ground_state": {"method": "r²SCAN+rVV10", "program": "dft", "energy_above_hull_meV_per_atom": 0, "magnetic_order": "none"}, "notes_on_the_results": {"notes": ["By Löwdin's projections, Cl's p orbital along the axis of Vzz holds 1.88 electrons, and the two across it 1.90 each on average. These counts move charge from anions to cations, so they compare only between sites with like neighbours, and to about 0.03 electron. In our tests an imbalance of under 0.2 electron followed the gradient poorly."]}, "run_times": {"this_property": ["r²SCAN+rVV10 single point with electric field gradients (8 atoms, 400 k-points): 9 s on 4 vCPUs (AMD EPYC).", "r²SCAN+rVV10 single point (8 atoms, 400 k-points): 11 s on 4 vCPUs (AMD EPYC).", "Together these used 80 vCPU-seconds."]}}